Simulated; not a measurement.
{"material": "amorphous Si₃₆Ge₂₄Te₄₀", "family": "infrared chalcogenide glasses", "design": {"base": "Ge", "second": "Si", "second_percent": 36, "third": "Te", "third_percent": 40, "fourth": null, "fourth_percent": 0}, "nominal_atomic_percent": {"Ge": 24.0, "Si": 36.0, "Te": 40.0}, "method": "One cell of this glass, which learned potentials quenched from the melt and DFT then relaxed. One cell's values scatter about the glass's. The melts were cooled under a load, which was chosen to bring six trial glasses near their measured densities. So fast a quench leaves more disorder than a real glass has, and the composition may really crystallise or unmix. VASP then calculated the cells in r²SCAN+rVV10 at one k-point, without spin. A learned potential proposes how the ions follow a strain or a field, and directions in which it slides are pinned. That can leave one cell's modulus a fifth too high. The moduli are Voigt's averages, an upper bound. Neighbours are counted within 0.4 Å of the sum of their covalent radii but not across four-membered rings, and their means are over the atoms. The mean bond length averages each kind of bond's median. The formation energy is from the elements' crystals and molecules, with no correction. The electrons' responses are plain r²SCAN's. The spectrum is of independent electrons on a finer mesh, with the empty bands raised by HSE06's shift. Tauc's line is fitted where α is 100,000 to 400,000 per cm. The index is at 1550 nm, from that spectrum alone. The index leaves out the defects' absorption, below the Tauc gap or under 0.25 eV in r²SCAN. A nearly gapless cell's index can be a fifth from the others'.", "check_against_measurements": {"summary": "Against measurements on chalcogenide films and glasses, this method's mean error, and its root-mean-square error in a change, were: density 3% low and 4% (32 cases, and 1 with no value); Young's modulus 14% low and 20% (32 cases); index 7% high and 11% (18 cases); dielectric constant κ 4% high and 24% (8 cases, and 2 with no value); Tauc gap 22% low and 29% (27 cases). Over amorphous materials of all sorts, they were 1% high and 2% for 50 bond lengths, and 1% high and 13% for 53 coordination numbers. Between like materials the Tauc gap did no better than predicting no change. There were too few cases to judge dielectric constant κ. No formation energy or thermal conductivity was compared.", "properties": {"density": {"bar": "met", "least_change_taken_as_resolved": "10%"}, "Young's modulus": {"bar": "missed, with an error in a change of 20%, against a bar of 13% and 44% for predicting no change", "least_change_taken_as_resolved": "22%"}, "refractive index": {"bar": "missed, with an error in a change of 11%, against a bar of 3.5% and 22% for predicting no change", "least_change_taken_as_resolved": "13%"}, "mean bond length": {"bar": "missed, with an error in a change of 2.7% among films, against a bar of 2% and 22% for predicting no change", "least_change_taken_as_resolved": "4%"}, "mean coordination number": {"bar": "missed, with an error in a change of 13% (15% among films), against a bar of 10% and 69% for predicting no change", "least_change_taken_as_resolved": "17%"}}, "failed": {"Tauc gap, between like materials": "an error in a change of 29%, against a bar of 9% and 24% for predicting no change"}}, "atoms_in_the_cell": {"Ge": 24, "Si": 36, "Te": 40}, "density_g_per_cm3": 4.584, "youngs_modulus_gpa": 38.311, "mean_coordination": 3.24, "mean_bond_length_angstrom": 2.529, "formation_energy_ev_per_atom": 0.094, "static_dielectric_constant": 18.245, "refractive_index": 4.187, "tauc_gap_ev": 0.688, "bulk_modulus_gpa": 26.635, "shear_modulus_gpa": 15.2, "electronic_dielectric_constant": 13.539, "hse06_gap_between_levels_at_gamma_ev": 0.706, "failures": [], "structure_from_the_learned_potential": {"cubic_cell_side_angstrom": 14.198, "positions_angstrom": {"Ge": [[1.492, 6.723, 10.571], [8.597, 14.117, 6.534], [12.798, 10.895, 9.375], [5.144, 8.704, 10.495], [5.827, 2.666, 11.035], [3.877, 6.673, 11.226], [0.215, 4.998, 11.974], [4.488, 10.636, 11.907], [4.251, 4.403, 10.274], [4.731, 10.512, 0.138], [4.386, 9.686, 5.169], [0.884, 10.249, 6.479], [10.021, 7.89, 8.691], [5.047, 4.751, 6.302], [7.99, 11.621, 6.171], [0.717, 0.998, 5.926], [11.333, 4.059, 0.987], [7.024, 10.545, 8.251], [11.947, 13.01, 5.697], [1.388, 8.176, 2.919], [5.858, 2.651, 5.128], [4.858, 9.271, 7.904], [2.985, 3.994, 14.18], [3.355, 8.46, 1.115]], "Si": [[10.876, 0.518, 7.208], [7.75, 12.557, 12.441], [11.086, 0.43, 9.566], [3.934, 6.078, 4.587], [8.109, 4.165, 8.183], [2.137, 10.631, 11.56], [10.723, 0.337, 13.955], [8.654, 9.592, 9.821], [10.541, 9.077, 6.54], [8.06, 1.66, 4.98], [5.067, 1.039, 6.694], [9.613, 1.695, 3.205], [6.844, 0.412, 8.084], [11.081, 2.777, 6.477], [3.458, 4.137, 8.044], [9.41, 1.661, 10.742], [11.649, 2.419, 4.241], [12.243, 2.215, 13.834], [7.683, 2.171, 0.01], [11.867, 12.803, 12.885], [8.913, 3.504, 6.091], [9.982, 5.38, 8.959], [11.305, 12.532, 10.649], [9.474, 11.253, 11.369], [0.88, 11.583, 0.535], [8.714, 0.58, 12.773], [13.179, 8.848, 2.89], [9.113, 3.239, 1.552], [14.145, 13.139, 13.275], [7.672, 4.799, 2.501], [7.539, 2.21, 9.438], [4.253, 13.296, 5.745], [5.682, 12.667, 11.305], [5.699, 3.371, 2.872], [6.033, 12.598, 9.017], [12.664, 3.232, 11.717]], "Te": [[7.121, 11.58, 0.543], [6.452, 6.092, 8.07], [10.898, 7.901, 2.105], [0.01, 12.808, 7.166], [5.872, 1.24, 1.547], [5.292, 7.874, 3.373], [12.907, 8.694, 5.511], [2.508, 14.163, 4.219], [1.553, 9.203, 9.57], [13.22, 11.34, 2.266], [1.334, 5.477, 8.236], [3.201, 12.529, 0.906], [10.835, 10.558, 13.444], [12.572, 4.501, 3.223], [7.488, 7.992, 11.446], [1.124, 12.884, 11.058], [11.429, 6.424, 13.999], [6.838, 4.142, 12.908], [2.159, 3.235, 11.505], [8.62, 5.597, 4.711], [0.629, 5.236, 0.32], [2.064, 10.564, 4.017], [5.862, 11.908, 4.344], [13.349, 1.577, 9.941], [9.998, 13.665, 2.065], [8.963, 9.639, 4.653], [1.035, 9.36, 13.499], [3.042, 1.629, 8.081], [10.605, 11.254, 7.791], [10.271, 4.098, 11.341], [0.348, 1.221, 0.156], [1.601, 6.785, 5.195], [4.501, 0.609, 12.016], [3.327, 4.267, 2.911], [12.049, 4.818, 7.64], [3.707, 11.915, 7.945], [12.207, 8.216, 9.985], [7.741, 6.78, 1.07], [13.213, 0.528, 3.81], [4.348, 6.392, 13.798]]}}, "structure_relaxed_by_dft": {"cubic_cell_side_angstrom": 14.172, "positions_angstrom": {"Ge": [[1.573, 6.651, 10.586], [8.567, 14.061, 6.471], [12.823, 10.853, 9.313], [5.198, 8.685, 10.509], [5.8, 2.634, 11.012], [3.941, 6.653, 11.268], [0.277, 5.0, 11.982], [4.55, 10.603, 11.982], [4.278, 4.412, 10.242], [4.941, 10.438, 0.242], [4.23, 9.613, 5.226], [0.87, 10.218, 6.438], [9.994, 7.853, 8.746], [5.028, 4.747, 6.243], [7.878, 11.586, 6.144], [0.682, 1.081, 5.916], [11.311, 4.127, 0.962], [7.025, 10.524, 8.26], [11.903, 12.956, 5.606], [1.258, 8.003, 2.792], [5.831, 2.612, 5.095], [4.859, 9.241, 7.964], [3.024, 3.996, 14.152], [3.406, 8.502, 1.193]], "Si": [[10.852, 0.46, 7.173], [7.82, 12.569, 12.364], [11.077, 0.435, 9.524], [3.848, 6.027, 4.535], [8.044, 4.122, 8.129], [2.184, 10.567, 11.648], [10.8, 0.411, 13.846], [8.654, 9.6, 9.829], [10.475, 8.97, 6.559], [8.024, 1.605, 4.893], [5.01, 1.026, 6.684], [9.602, 1.74, 3.152], [6.825, 0.403, 8.031], [11.034, 2.729, 6.48], [3.448, 4.166, 8.015], [9.388, 1.685, 10.673], [11.596, 2.478, 4.232], [12.3, 2.31, 13.773], [7.71, 2.158, 14.147], [11.932, 12.811, 12.836], [8.865, 3.434, 6.049], [9.893, 5.366, 8.912], [11.373, 12.527, 10.592], [9.538, 11.255, 11.317], [0.923, 11.555, 0.628], [8.767, 0.603, 12.701], [13.07, 8.823, 2.929], [9.091, 3.271, 1.506], [0.015, 13.109, 13.306], [7.625, 4.776, 2.494], [7.492, 2.193, 9.394], [4.172, 13.258, 5.758], [5.718, 12.656, 11.308], [5.668, 3.335, 2.834], [6.035, 12.575, 9.025], [12.638, 3.311, 11.635]], "Te": [[7.226, 11.767, 0.536], [6.486, 6.122, 7.954], [10.774, 7.925, 2.142], [14.151, 12.806, 7.097], [5.866, 1.216, 1.488], [5.261, 7.832, 3.418], [12.83, 8.606, 5.548], [2.451, 14.148, 4.2], [1.454, 9.123, 9.687], [13.132, 11.322, 2.257], [1.31, 5.489, 8.239], [3.269, 12.463, 0.939], [10.872, 10.581, 13.429], [12.493, 4.591, 3.251], [7.547, 8.111, 11.591], [1.169, 12.809, 11.061], [11.424, 6.552, 14.008], [6.839, 4.135, 12.865], [2.158, 3.204, 11.454], [8.632, 5.556, 4.679], [0.65, 5.19, 0.37], [1.966, 10.442, 3.921], [5.763, 11.833, 4.372], [13.325, 1.611, 9.88], [10.101, 13.725, 1.98], [8.838, 9.558, 4.717], [0.97, 9.354, 13.535], [3.01, 1.65, 8.102], [10.626, 11.195, 7.712], [10.197, 4.141, 11.325], [0.405, 1.26, 0.153], [1.51, 6.695, 5.136], [4.481, 0.583, 12.037], [3.26, 4.168, 2.884], [11.945, 4.844, 7.55], [3.684, 11.871, 7.996], [12.243, 8.112, 9.964], [7.662, 6.786, 1.099], [13.171, 0.6, 3.781], [4.387, 6.412, 13.836]]}}, "run_times": ["melt and quench on a learned NEP in LAMMPS, and an anneal on PET-MAD-S 1.6, 6 runs (100 atoms): 1,152 to 1,180 s each on 4 vCPUs (AMD EPYC).", "r²SCAN+rVV10 relaxation in VASP, 6 runs (100 atoms): 266 to 779 s each on 16 vCPUs (AMD EPYC, Intel Xeon).", "r²SCAN response to a field in VASP, 3 runs (100 atoms): 1,437 to 2,373 s each on 16 vCPUs (AMD EPYC, Intel Xeon).", "r²SCAN+rVV10 force constants in VASP, 3 runs (100 atoms): 366 to 921 s each on 16 vCPUs (AMD EPYC, Intel Xeon).", "r²SCAN+rVV10 elastic constants in VASP, 6 runs (100 atoms): 495 to 1,249 s each on 16 vCPUs (AMD EPYC, Intel Xeon).", "HSE06 levels in VASP, 4 runs (100 atoms): 108 to 176 s each on 16 vCPUs (AMD EPYC, Intel Xeon).", "r²SCAN optical spectrum in VASP, 4 runs (100 atoms): 366 to 529 s each on 16 vCPUs (AMD EPYC).", "r²SCAN response to a field in VASP, with no result: 63 s on 16 vCPUs (Intel Xeon)."]}